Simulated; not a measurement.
{"material": "amorphous SiO₂/largely crystalline HfO₂ with an oxide layer of 75% Lu and 25% Ge", "family": "dipole layers between amorphous silica and largely crystalline hafnia", "design": {"dopant": "Ge", "codopant": "Lu", "share": 75}, "added_cations_1e14_per_cm2": {"Ge": 1.81, "Lu": 5.44}, "method": "Learned potentials made this structure. NEP89 quenched the two films, and PET-MAD relaxed them, and then, with every mass set to 25 u, melted the middle of the stack at 5000 K, held it at 3200 K for 4.5 ps, cooled it to 1400 K in 9 ps and then to 100 K, and relaxed it. r²SCAN at 500 eV (PAW, Γ point, dipole correction) then relaxed it for up to 12 steps, towards 0.12 eV/Å. Atoms tagged 0 stayed where the potentials put them, and those tagged 2 moved as one body. The undoped stacks' and crystalline oxides' values were calculated beforehand in the DFT code, with the same PAW files. A threshold shift is the vacuum step of a blank, which is the same stack with a layer of HfO₂, less this stack's.", "check_against_measurements": "This method missed its check: for six elements, differences between mean shifts were 0.32 V off, where 0.25 was allowed and predicting no change gives 0.44. That supports a large change's direction, and not its size. The other quantities are unchecked. No measured shift was compared for Ge. No measured shift was compared for Lu.", "limits": "There is no silicon channel, gate metal or fixed charge, and the layer was put at the interface by hand. The potentials have no explicit long-range electrostatics. PET-MAD's energies favour large dipoles more than r²SCAN's do, so it probably exaggerates differences between layers. The slab's free faces can set its gap. The melt's height is fixed by an assumed volume for each oxide, which the added thickness mostly repeats.", "note": "This is one small glass. Its step scatters from glass to glass by 0.6 to 1.2 V, depending on the layer, so only the mean of many is a prediction. A state's shares are as the DFT code divides it among the atoms, and another division would give other shares.", "zero_of_the_shifts": "The blank only adds HfO₂ to HfO₂, which should shift nothing, yet its vacuum step lies 0.26 ± 0.05 V from that of the stack with no layer, for an unknown cause. So the zero of these shifts is unsure by about that much, and those from the blank were mostly more negative than the measured ones. This layer's mean shift is negative from the blank and positive from the stack with no layer, so the calculation doesn't show which way it moves a threshold.", "threshold_shift_of_all_cells_V": {"mean": -0.256, "standard_error": 0.082, "cells": 127, "mean_from_the_stack_with_no_layer": 0.015}, "r2SCAN": {"vacuum_step_hafnia_less_silica_eV": -1.811, "slab_gap_eV": 4.252, "highest_filled_state_shares": {"O": 0.95, "Si": 0.0, "Hf": 0.04, "Lu": 0.0, "Ge": 0.0}, "lowest_empty_state_shares": {"O": 0.62, "Si": 0.03, "Hf": 0.12, "Lu": 0.18, "Ge": 0.05}, "threshold_shift_V": 1.063, "largest_force_left_eV_per_angstrom": 0.063, "dopants": {"Ge": {"effective_coordination_number": 3.96, "oxygen_bond_angstrom": 1.755, "share_of_its_oxygens_on_Si": 0.12, "share_of_its_oxygens_on_Hf": 0.62}, "Lu": {"effective_coordination_number": 4.97, "oxygen_bond_angstrom": 2.199, "share_of_its_oxygens_on_Si": 0.5, "share_of_its_oxygens_on_Hf": 0.45}}, "Si_O_Si_bridges": 43, "oxygens_on_one_Si": 11, "O_O_bonds": 0}, "structure_from_the_learned_potentials": {"cell_angstrom": [10.5, 10.5, 29.0], "elements": "O Si Si O Si Si O O O O O O O O Si Si O Si O O Si O Si O O O O O O O O O Si Si Si Si O Si O O O O O O O O O Si Si Si O O Si O Si Si Si O O Si O Si O O O O O O O O Si O O O O Hf O Hf Hf O O Hf O O Hf O O O O O O O O O Hf O O O O Hf Hf O Hf Hf Hf O O Hf O Hf O O Hf Hf Hf O Hf O Hf Hf O Hf O O O O O O O O O O O O Hf O O Hf O O Hf Hf O O Lu O Ge Lu O O O Lu Lu O O O Lu O O O Lu O Ge O O", "tags": "001111010100100111101010100001111000001110011111100001000101111000001001212112212111211222221112121212211222212222211212111111122121111222211212111111111111111111111", "positions_angstrom": [[3.792, 8.636, 7.681], [7.759, 6.128, 5.948], [8.858, 0.928, 9.027], [2.694, 8.195, 11.277], [10.245, 8.821, 8.744], [1.83, 9.512, 10.934], [2.529, 9.743, 5.752], [4.225, 4.81, 9.861], [0.84, 8.974, 7.555], [9.606, 7.372, 8.921], [9.82, 1.981, 8.084], [0.315, 0.647, 6.064], [0.553, 9.059, 10.107], [5.934, 2.507, 5.658], [5.158, 8.145, 8.422], [4.593, 10.077, 13.949], [8.604, 2.84, 11.414], [3.152, 1.198, 9.091], [3.342, 0.596, 14.038], [5.305, 6.587, 8.04], [0.008, 10.285, 13.41], [7.894, 6.068, 7.559], [7.753, 4.991, 13.571], [7.062, 10.428, 5.612], [7.444, 0.985, 10.016], [6.581, 5.103, 5.5], [7.075, 1.338, 7.81], [5.059, 8.904, 5.375], [7.426, 7.683, 5.539], [5.05, 8.274, 10.058], [4.54, 6.665, 12.293], [6.978, 3.445, 9.44], [7.875, 4.088, 10.615], [0.003, 4.905, 6.087], [1.467, 10.311, 6.837], [2.9, 5.617, 5.881], [6.392, 8.9, 7.68], [5.436, 4.038, 5.965], [4.651, 3.333, 16.132], [4.695, 9.239, 12.579], [10.032, 1.025, 10.206], [0.161, 3.307, 5.934], [8.515, 2.015, 5.761], [7.359, 4.91, 11.962], [9.797, 8.948, 13.894], [3.664, 3.617, 12.247], [2.827, 2.602, 9.869], [9.95, 1.905, 11.506], [6.187, 1.875, 9.242], [7.073, 1.446, 6.191], [10.377, 5.223, 7.686], [4.625, 1.343, 8.389], [3.629, 8.592, 6.045], [8.921, 5.071, 9.903], [6.535, 8.962, 6.041], [9.963, 1.967, 6.464], [4.356, 5.309, 8.305], [0.679, 2.683, 12.067], [9.2, 5.596, 5.366], [4.016, 3.382, 10.67], [2.861, 0.059, 10.245], [4.296, 8.038, 11.521], [9.067, 9.908, 8.488], [1.372, 5.433, 5.413], [4.016, 4.548, 5.294], [2.956, 5.472, 7.507], [5.168, 4.098, 7.581], [2.117, 0.875, 7.91], [8.671, 6.132, 14.254], [3.246, 7.139, 5.473], [9.157, 5.873, 8.539], [5.28, 2.3, 10.686], [4.292, 7.532, 23.706], [9.385, 1.481, 17.952], [0.795, 10.347, 23.661], [5.974, 0.075, 19.503], [7.898, 6.56, 19.66], [0.794, 3.727, 22.171], [4.295, 8.978, 22.184], [6.516, 1.167, 17.726], [6.046, 5.142, 21.689], [0.551, 2.717, 18.052], [6.075, 6.47, 17.832], [6.064, 9.139, 17.914], [4.294, 3.726, 22.173], [9.578, 9.246, 18.185], [8.441, 3.493, 13.86], [6.046, 10.392, 21.699], [0.794, 5.092, 23.646], [7.792, 10.346, 23.66], [7.796, 5.093, 23.646], [2.544, 5.14, 21.69], [7.756, 4.03, 20.105], [7.896, 8.559, 16.119], [2.74, 0.023, 19.611], [7.792, 2.288, 23.702], [2.194, 4.147, 17.727], [7.792, 7.533, 23.705], [7.657, 3.612, 16.423], [6.043, 6.388, 23.276], [0.88, 8.072, 18.217], [4.292, 2.286, 23.704], [0.794, 8.98, 22.186], [7.865, 8.051, 18.257], [5.916, 4.817, 16.433], [2.545, 2.612, 21.889], [9.544, 7.866, 21.894], [7.794, 8.979, 22.185], [9.543, 10.392, 21.704], [6.168, 5.326, 19.619], [6.043, 7.865, 21.893], [2.543, 10.393, 21.702], [9.543, 6.387, 23.276], [9.542, 1.145, 23.285], [2.544, 6.388, 23.276], [0.869, 9.216, 20.012], [9.545, 5.373, 19.601], [0.794, 2.288, 23.701], [9.573, 0.164, 19.579], [6.043, 1.141, 23.283], [4.318, 9.202, 20.077], [2.397, 5.304, 19.47], [2.51, 9.5, 17.837], [4.292, 1.202, 19.464], [0.967, 1.212, 19.373], [4.453, 9.323, 15.435], [9.531, 6.858, 17.44], [9.543, 2.613, 21.89], [4.298, 10.344, 23.658], [7.765, 1.259, 19.944], [4.295, 5.092, 23.646], [2.228, 1.768, 16.767], [9.449, 3.982, 18.238], [0.828, 3.953, 19.959], [9.497, 7.645, 15.431], [9.545, 5.14, 21.689], [6.042, 2.613, 21.89], [7.793, 3.728, 22.172], [2.544, 7.866, 21.894], [6.062, 3.91, 18.274], [7.724, 2.662, 18.464], [2.544, 1.143, 23.284], [0.843, 8.379, 16.108], [0.794, 7.533, 23.705], [4.37, 7.791, 17.178], [4.455, 6.128, 15.751], [2.934, 3.336, 16.326], [4.212, 5.247, 13.73], [9.368, 0.778, 12.648], [8.182, 1.258, 15.084], [0.665, 6.532, 19.598], [7.442, 1.615, 13.067], [6.723, 10.399, 16.099], [0.719, 0.69, 14.532], [4.25, 4.768, 19.969], [7.769, 9.223, 19.974], [2.167, 10.289, 15.84], [0.018, 3.031, 15.986], [1.209, 10.157, 12.301], [2.524, 3.908, 14.708], [2.201, 2.294, 13.363], [5.998, 0.399, 14.036], [8.912, 2.82, 15.497], [6.292, 4.894, 14.31], [2.746, 6.902, 18.265]]}, "structure_after_r2SCAN": {"cell_angstrom": [10.5, 10.5, 29.0], "elements": "O Si Si O Si Si O O O O O O O O Si Si O Si O O Si O Si O O O O O O O O O Si Si Si Si O Si O O O O O O O O O Si Si Si O O Si O Si Si Si O O Si O Si O O O O O O O O Si O O O O Hf O Hf Hf O O Hf O O Hf O O O O O O O O O Hf O O O O Hf Hf O Hf Hf Hf O O Hf O Hf O O Hf Hf Hf O Hf O Hf Hf O Hf O O O O O O O O O O O O Hf O O Hf O O Hf Hf O O Lu O Ge Lu O O O Lu Lu O O O Lu O O O Lu O Ge O O", "tags": "001111010100100111101010100001111000001110011111100001000101111000001001212112212111211222221112121212211222212222211212111111122121111222211212111111111111111111111", "positions_angstrom": [[3.792, 8.636, 7.681], [7.759, 6.128, 5.948], [8.844, 0.92, 9.004], [2.681, 8.193, 11.226], [10.231, 8.82, 8.728], [1.822, 9.517, 10.893], [2.529, 9.743, 5.752], [4.224, 4.818, 9.859], [0.84, 8.974, 7.555], [9.599, 7.374, 8.914], [9.82, 1.981, 8.084], [0.315, 0.647, 6.064], [0.531, 9.066, 10.092], [5.934, 2.507, 5.658], [5.158, 8.145, 8.422], [4.563, 10.235, 13.786], [8.632, 2.893, 11.277], [3.153, 1.196, 9.082], [3.329, 0.766, 13.866], [5.305, 6.587, 8.04], [-0.012, 10.369, 13.309], [7.894, 6.068, 7.559], [7.768, 5.103, 13.404], [7.062, 10.428, 5.612], [7.433, 0.998, 10.018], [6.581, 5.103, 5.5], [7.075, 1.338, 7.81], [5.059, 8.904, 5.375], [7.426, 7.683, 5.539], [5.073, 8.322, 10.035], [4.579, 6.737, 12.225], [6.959, 3.453, 9.356], [7.847, 4.113, 10.516], [0.003, 4.905, 6.087], [1.467, 10.311, 6.837], [2.9, 5.617, 5.881], [6.392, 8.9, 7.68], [5.436, 4.038, 5.965], [4.702, 3.517, 15.85], [4.659, 9.332, 12.471], [10.038, 1.004, 10.164], [0.161, 3.307, 5.934], [8.515, 2.015, 5.761], [7.296, 4.952, 11.824], [9.755, 9.039, 13.775], [3.65, 3.638, 12.224], [2.842, 2.603, 9.851], [9.976, 1.97, 11.397], [6.176, 1.883, 9.22], [7.073, 1.446, 6.191], [10.377, 5.223, 7.686], [4.625, 1.343, 8.389], [3.629, 8.592, 6.045], [8.945, 5.076, 9.888], [6.535, 8.962, 6.041], [9.963, 1.967, 6.464], [4.356, 5.309, 8.305], [0.701, 2.771, 11.929], [9.2, 5.596, 5.366], [4.016, 3.389, 10.657], [2.873, 0.049, 10.218], [4.287, 8.094, 11.461], [9.045, 9.9, 8.462], [1.372, 5.433, 5.413], [4.016, 4.548, 5.294], [2.956, 5.472, 7.507], [5.168, 4.098, 7.581], [2.117, 0.875, 7.91], [8.708, 6.24, 14.07], [3.246, 7.139, 5.473], [9.157, 5.873, 8.539], [5.306, 2.331, 10.689], [4.325, 7.868, 23.476], [9.415, 1.699, 17.717], [0.828, 10.682, 23.432], [5.991, 0.337, 19.273], [7.9, 6.821, 19.5], [0.827, 4.063, 21.942], [4.328, 9.314, 21.954], [6.573, 1.362, 17.509], [6.079, 5.478, 21.46], [0.571, 2.956, 17.813], [6.132, 6.67, 17.623], [6.082, 9.341, 17.72], [4.326, 4.062, 21.944], [9.615, 9.451, 17.982], [8.443, 3.605, 13.665], [6.079, 10.728, 21.47], [0.826, 5.428, 23.416], [7.825, 10.682, 23.431], [7.829, 5.429, 23.417], [2.577, 5.476, 21.461], [7.802, 4.306, 19.866], [7.928, 8.682, 15.946], [2.769, 0.323, 19.385], [7.824, 2.624, 23.472], [2.257, 4.344, 17.546], [7.824, 7.869, 23.475], [7.692, 3.779, 16.217], [6.076, 6.724, 23.046], [0.934, 8.302, 18.066], [4.325, 2.622, 23.475], [0.827, 9.316, 21.957], [7.884, 8.273, 18.088], [5.967, 5.0, 16.246], [2.578, 2.948, 21.659], [9.577, 8.201, 21.665], [7.827, 9.315, 21.955], [9.576, 10.728, 21.475], [6.197, 5.545, 19.398], [6.076, 8.201, 21.664], [2.576, 10.729, 21.472], [9.576, 6.723, 23.047], [9.575, 1.481, 23.056], [2.576, 6.724, 23.046], [0.893, 9.51, 19.802], [9.574, 5.659, 19.324], [0.827, 2.624, 23.471], [9.597, 0.412, 19.345], [6.076, 1.477, 23.053], [4.343, 9.506, 19.856], [2.437, 5.532, 19.277], [2.53, 9.711, 17.663], [4.324, 1.482, 19.189], [0.994, 1.485, 19.146], [4.403, 9.481, 15.266], [9.534, 6.997, 17.353], [9.576, 2.949, 21.661], [4.331, 10.68, 23.428], [7.799, 1.532, 19.739], [4.328, 5.428, 23.417], [2.27, 1.958, 16.527], [9.482, 4.201, 18.014], [0.845, 4.238, 19.731], [9.518, 7.739, 15.291], [9.577, 5.476, 21.459], [6.075, 2.949, 21.66], [7.825, 4.063, 21.942], [2.577, 8.202, 21.664], [6.074, 4.101, 18.071], [7.759, 2.893, 18.253], [2.576, 1.479, 23.054], [0.859, 8.505, 15.952], [0.827, 7.868, 23.476], [4.417, 7.964, 16.975], [4.475, 6.284, 15.607], [3.002, 3.533, 16.163], [4.216, 5.317, 13.632], [9.381, 0.882, 12.558], [8.174, 1.391, 14.898], [0.722, 6.792, 19.435], [7.41, 1.702, 12.842], [6.764, 10.549, 15.905], [0.682, 0.787, 14.433], [4.284, 4.947, 19.779], [7.8, 9.511, 19.751], [2.191, 10.41, 15.665], [0.04, 3.217, 15.73], [1.216, 10.172, 12.257], [2.482, 4.173, 14.606], [2.082, 2.463, 13.393], [5.98, 0.523, 13.872], [8.921, 2.943, 15.287], [6.328, 5.063, 14.163], [2.803, 7.117, 18.085]]}, "run_times": ["melt and quench of 2 cells with the learned potential PET-MAD, 64 runs (165 atoms): 2,014 to 6,081 s each on 4 vCPUs (AMD EPYC, Intel Xeon).", "r²SCAN relaxation, 128 runs (165 atoms): 111 to 1,196 s each on 16 vCPUs (AMD EPYC, Intel Xeon).", "HSE06 single point, 4 runs (165 atoms): 721 to 975 s each on 16 vCPUs (AMD EPYC, Intel Xeon)."]}